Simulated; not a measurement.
{"formula": "Y6C2AsSe3", "space_group": "C2/m", "property": "Bader charges", "method": {"name": "r²SCAN, with Bader's analysis of the density", "program": "our DFT code", "known_error": "In our tests on over 100 crystals, our DFT code's and VASP's mean charges of an element differed by 0.01 e in the median, and by about 0.3 e at most, in perchlorates, where our DFT code's match a calculation with all the electrons."}, "notes": ["A Bader charge is not an oxidation state: in a salt it's usually smaller, and in an alloy it also counts how the atoms share the space.", "Our own script averages the atoms' charges, and gives any maximum of the density on a bond between two like atoms of a non-metal or metalloid to those atoms.", "Electrons between the atoms, as in an electride, count as an atom's unless the density has a maximum there."], "structure": {"cell": {"a": 17.294, "b": 3.876, "c": 8.02, "beta": 104.98}, "sites": [["Y", "4i", 0.1696, 0, 0.1228], ["Y", "4i", 0.1787, 0, 0.5596], ["Y", "4i", 0.4806, 0, 0.7432], ["C", "4i", 0.33, 0, 0.6621], ["As", "2a", 0, 0, 0], ["Se", "2c", 0, 0, 0.5], ["Se", "4i", 0.3378, 0, 0.1677]], "relaxed_in": "r²SCAN", "starting_structure": "a calculated one from the Alexandria database"}, "values": {"mean_charges_e": {"Y": 1.82, "C": -2.34, "As": -1.87, "Se": -1.46}, "mean_basin_volumes_Å3": {"Y": 15.1, "C": 22.6, "As": 30.6, "Se": 31.2}}, "ground_state": {"method": "r²SCAN", "program": "our DFT code", "energy_above_hull_meV_per_atom": 15, "magnetic_order": "none"}, "run_times": {"this_property": ["Our DFT code, r²SCAN single point with Bader charges (12 atoms, 405 k-points): 14 s on 16 vCPUs (AMD EPYC)."]}}